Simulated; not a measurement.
{"material": "P6₂22 NbSi₂(10-10) on Im-3m Ta(110)", "family": "joints between two conductors", "design": {"substrate": "Ta", "film": "NbSi2", "fit": 1}, "method": "One abrupt interface between two stoichiometric slabs in vacuum, at 0 K, with the film strained to the substrate. Indices are on the axes of each space group's standard setting. Each crystal was relaxed beforehand in r²SCAN+rVV10 in VASP. The learned potential PET-MAD ranked its faces and endings, and with D3 chose the arrangement, and but for magnetic metals and some other magnets set the film's thinning and inner displacements and each slab's far face, which DFT holds as they are. r²SCAN+rVV10 in our DFT code (PAW, 480 eV, dipole correction) relaxed up to 6 Å on each side of the interface, and the same atoms of each slab alone, for up to three pairs of endings. The values are those of the pair with the highest work of separation less the cost of its two cuts, which is the potential's less what the bare slabs gain in DFT.", "check_against_measurements": {"summary": "The works were compared with published values for 30 pairs. The 6 pairs of solid elements, whose values rest on estimated surface energies, were 0.27 J/m² off (root mean square), but the 24 of a metal on a carbide, nitride or boride, mostly measured as liquid drops and then raised by 28% (the median by which the solid metals' calculated surface energies exceed their liquids' measured surface tensions), were 1.3 J/m² too high on average, and their differences hardly beat predicting none (1.15 against 1.26 J/m²). The work functions of 41 faces, nearly all of elements, were 0.31 eV off, and 0.11 eV too low on average. Works between other compounds, and the distance, are unchecked. About a fifth of the library was added after this comparison: most of its magnets, ordered alloys and semimetals, every crystal of over 24 atoms, and those with Pr, Nd or a noble gas.", "properties": {"work of separation": {"bar": "missed, with an error in a change of 1.18 J/m², against a bar of 0.45 and 1.44 for predicting no change", "least_change_taken_as_resolved": "1.45 J/m²"}, "contact potential": {"bar": "missed, with an error in a change of 0.41 eV, against a bar of 0.30 and 0.82 for predicting no change", "least_change_taken_as_resolved": "0.45 eV"}}}, "warnings": ["Nothing tests how far the two crystals would react in time, or whether this interface could be grown. Other faces, endings or oxygen contents can give very different values."], "substrate": {"formula": "Ta", "space_group": "Im-3m", "lattice_lengths_A": [3.294, 3.294, 3.294], "face": "(110)", "cells_in_the_ending": 1, "outer_planes_before_relaxing": "Ta, Ta at 2.3 Å", "bare_work_function_eV": 4.96}, "film": {"formula": "NbSi2", "space_group": "P6_222", "lattice_lengths_A": [4.785, 4.785, 6.576], "face": "(10-10)", "cells_in_the_ending": 1, "outer_planes_before_relaxing": "Si₂, Nb at 0.7 Å, Si₂ at 1.3 Å, Si at 2.0 Å", "on_the_relaxed_bare_face": "each element's outermost atom lies at a depth of 0.0 Å for Si and 0.9 Å for Nb", "note": "The lattice lengths are the unstrained crystal's, and the bare levels the strained film's.", "bare_work_function_eV": 4.77}, "fit": "1 cell of NbSi₂(10-10) on 4 of Ta(110), with [1-210] along [1-10], in 30.7 Å² and 47 atoms; the film is strained by +0.2% and −2.6% in the plane and +0.5% along its normal", "values": {"work_of_separation_J_per_m2": 5.08, "shortest_distance_across_A": 2.49, "contact_potential_eV": -0.19}, "standard_errors": {"work_of_separation_J_per_m2": 0.16, "contact_potential_eV": 0.13}, "definitions": {"work_of_separation_J_per_m2": "The energy to part the interface into two relaxed slabs, with the film still strained.", "shortest_distance_across_A": "The shortest distance between an atom of the substrate and one of the film.", "contact_potential_eV": "The film's work function less the substrate's, on the bare faces that join.", "standard_errors": "Rough allowances for tied endings, a field in a slab, charge in r²SCAN's bands or a semimetal's gap on the k-mesh. They aren't statistical, and leave out the method's own error."}, "search": ["the learned potential PET-MAD, with D3's dispersion, relaxed 30 placings of 3 pairs of endings, and has a work of separation of 5.63 J/m² for this one", "NbSi₂ ends, before relaxing and in one cell of its face, in Si₂, Nb at 0.7 Å, Si₂ at 1.3 Å, Si at 2.0 Å", "NbSi₂ is chiral, and the search may have laid it in either hand"], "other_endings": ["in the same DFT with NbSi₂ ending in Si₂, Si at 0.7 Å, Nb₂ at 1.4 Å, Si at 2.2 Å, which ranks 0.07 J/m² behind: contact potential −0.46 eV and work of separation 4.77 J/m², with a bare work function of 4.50 eV for NbSi₂ and Si–Ta nearest across (its joined cell's furthest atom, of Ta, moved 0.42 Å)", "in the same DFT with NbSi₂ ending in Nb, Si₂ at 0.7 Å, Si at 1.3 Å, Nb₂ at 2.1 Å, which ranks 0.45 J/m² behind: contact potential −1.41 eV and work of separation 4.39 J/m², with a bare work function of 3.56 eV for NbSi₂ and Nb–Ta nearest across (its joined cell's furthest atom, of Si, moved 1.02 Å)", "another pair of endings ties with the first, in this ranking or in the potential's alone, so its values could have come first"], "bonding": "shortest distance across 2.49 Å (Si–Ta, the film's atom first); contacts within 1.17 times their covalent radii and 0.7 Å of both atoms' shortest: Si–Ta 32.6 per nm² at 2.49–2.92 Å, Nb–Ta 6.5 per nm² at 2.92 Å", "structure": {"cell_A": [[-3.804, 2.69, 0.0], [-3.804, -5.379, 0.0], [0.0, 0.0, 35.84]], "symbols": "Ta Ta Ta Ta Ta Ta Ta Ta Ta Ta Ta Ta Ta Ta Ta Ta Ta Ta Ta Ta Si Nb Nb Si Si Si Nb Si Si Si Nb Nb Si Si Si Nb Si Si Si Nb Nb Si Si Si Nb Si Si", "substrate_atoms": 20, "positions_from_the_learned_potential_A": [[-4.75, -2.69, 6.63], [-3.8, -1.35, 8.84], [-4.75, -2.69, 11.2], [-3.78, -1.31, 13.56], [-4.79, -2.73, 15.69], [-5.7, -0.0, 6.63], [-4.75, 1.34, 8.84], [-1.9, -2.69, 11.2], [-0.98, -1.38, 13.56], [-5.75, -0.09, 16.06], [-2.85, -0.0, 6.63], [-1.9, 1.34, 8.84], [-2.85, -0.0, 11.2], [-1.94, 1.31, 13.51], [-2.81, 0.09, 16.06], [-3.8, 2.69, 6.63], [-6.66, -1.35, 8.84], [0.0, 0.0, 11.2], [-6.62, -1.31, 13.51], [-7.58, -2.65, 15.69], [-6.18, -2.7, 29.21], [-4.56, 1.52, 28.54], [-3.99, -1.52, 28.54], [-4.28, -4.04, 27.83], [-2.12, -2.92, 27.26], [-2.63, 0.21, 27.25], [-6.18, -2.69, 26.46], [-0.84, -1.12, 25.89], [-3.91, -1.58, 25.89], [-4.28, -4.04, 25.22], [-2.7, 0.21, 24.43], [-5.86, -0.22, 24.43], [-6.18, -2.69, 23.69], [-4.0, -1.54, 23.03], [-4.56, 1.54, 23.02], [-4.28, -4.04, 22.36], [-2.73, 0.25, 21.72], [-5.83, -0.26, 21.72], [-6.18, -2.7, 21.06], [-4.6, 1.56, 20.32], [-3.96, -1.57, 20.32], [-4.28, -4.03, 19.5], [-2.1, -2.92, 18.87], [-2.65, 0.22, 18.88], [-6.18, -2.69, 18.25], [-0.88, -1.13, 17.71], [-3.88, -1.56, 17.71]], "relaxed_positions_A": [[-4.75, -2.69, 6.63], [-3.8, -1.35, 8.84], [-4.75, -2.69, 11.2], [-3.79, -1.32, 13.53], [-4.79, -2.74, 15.69], [-5.7, -0.0, 6.63], [-4.75, 1.34, 8.84], [-1.9, -2.69, 11.2], [-0.97, -1.37, 13.53], [-5.74, -0.1, 16.03], [-2.85, -0.0, 6.63], [-1.9, 1.34, 8.84], [-2.85, 0.0, 11.2], [-1.92, 1.31, 13.47], [-2.82, 0.09, 16.03], [-3.8, 2.69, 6.63], [-6.66, -1.35, 8.84], [0.0, 0.0, 11.2], [-6.64, -1.31, 13.47], [-7.58, -2.64, 15.69], [-6.18, -2.7, 29.28], [-4.56, 1.52, 28.61], [-3.99, -1.52, 28.61], [-4.28, -4.03, 27.9], [-2.12, -2.91, 27.33], [-2.63, 0.22, 27.32], [-6.18, -2.69, 26.53], [-0.84, -1.11, 25.96], [-3.91, -1.58, 25.96], [-4.28, -4.04, 25.29], [-2.7, 0.21, 24.5], [-5.86, -0.21, 24.5], [-6.18, -2.69, 23.76], [-4.0, -1.54, 23.1], [-4.56, 1.54, 23.1], [-4.28, -4.04, 22.41], [-2.74, 0.25, 21.78], [-5.82, -0.25, 21.78], [-6.18, -2.69, 21.1], [-4.61, 1.56, 20.34], [-3.95, -1.56, 20.34], [-4.28, -4.04, 19.54], [-2.09, -2.91, 18.89], [-2.67, 0.22, 18.89], [-6.18, -2.69, 18.25], [-0.89, -1.09, 17.7], [-3.87, -1.6, 17.7]], "largest_force_eV_per_A": 0.018}, "run_times": ["structure search with the learned potential PET-MAD and D3 (47 atoms): 123 s on 16 vCPUs (Intel Xeon).", "r²SCAN+rVV10 relaxation of a slab in our DFT code, 7 runs (20 to 47 atoms): 32 to 283 s each on 16 vCPUs (AMD EPYC, Intel Xeon).", "r²SCAN+rVV10 single point of a slab in our DFT code, 7 runs (20 to 47 atoms): 19 to 144 s each on 16 vCPUs (Intel Xeon)."]}